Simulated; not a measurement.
{"formula": "Ti2Ta2C3", "space_group": "C2/m", "property": "optical response and colour of a metal", "method": {"name": "r²SCAN", "program": "dft", "known_error": "In our tests on 21 metals, its reflectance near 633 nm missed the measured one by 4 percentage points in the median, but by 19 to 28 in copper, TiN and AuAl₂, and in an earlier test by 38 in VN."}, "notes": ["The spectrum is that of independent particles, without local fields or spin–orbit coupling. The free electrons' damping isn't calculated, but taken as 0.1 eV. The transitions between bands are smeared by 0.1 eV, and their lifetimes, which would smooth peaks and dips, are left out.", "A reflectance is a flat surface's at normal incidence, and the colour is that of its mirror reflection in daylight. They and ε are means over polarisations. The film is free-standing and has that mean ε, and the sunlight is AM1.5G. The sphere is far smaller than the wavelength, and a value for a range is a mean over photon energy.", "The lowest plasmon is taken as the first energy at which ε₁ rises through zero with an ε₂ under 2, or under 5 if that zero is sharp. The strongest peak of energy loss can lie far higher. Over 8 eV ε₁ often grazes zero, so the plasmon can be many eV wide, and another zero could have counted. Its energy hasn't been tested against measurement."], "structure": {"cell": {"a": 10.176, "b": 3.112, "c": 5.352, "beta": 99.86}, "sites": [["Ti", "4i", 0.3739, 0, 0.1131], ["Ta", "4i", 0.1303, 0, 0.366], ["C", "2a", 0, 0, 0], ["C", "4i", 0.2509, 0, 0.7519]], "relaxed_in": "r²SCAN", "starting_structure": "a calculated one from the Alexandria database"}, "values": {"unscreened_plasma_energy_of_free_electrons_eV": 3.44, "least_unscreened_plasma_energy_over_polarisations_eV": 2.91, "polarisation_of_plasmon_and_onset": "in the direction in which the crystal conducts best", "lowest_plasmon_eV": 22.86, "interband_onset_eV": null, "reflectance_percent": {"450 nm": 46, "550 nm": 50, "633 nm": 51, "650 nm": 51}, "permittivity_at_633_nm": {"ε1": 4.4, "ε2": 21}, "interband_ε2": {"0.5 eV": 49, "0.75 eV": 33, "1 eV": 30, "1.25 eV": 27, "1.5 eV": 24, "2 eV": 21, "3 eV": 13, "5 eV": 11}, "colour_CIELAB": {"L*": 76, "a*": 0, "b*": 4, "C*": 4}, "sunlight_absorbed_by_an_opaque_piece_percent": 46, "daylight_through_a_10_nm_film_percent": 24, "width_of_hyperbolic_range_eV": 0.0, "absorption_of_a_small_sphere_in_water_um2_per_um3": {"400 to 700 nm": 14, "700 to 1350 nm": 5.2}, "mean_interband_ε2_from_800_to_2500_nm": 31}, "ground_state": {"method": "r²SCAN", "program": "dft", "energy_above_hull_meV_per_atom": 50, "magnetic_order": "none"}, "notes_on_the_results": {"notes": ["The free electrons' plasma energy is 3.44 eV (4.0 along b, 3.3 at 3° from c and 2.9 nearly perpendicular to the bc plane). The plasmon is given for light polarised in the direction in which the crystal conducts best. That polarisation's ε₁ first rises through zero at 0.85 eV, but with an ε₂ of 26 that is too damped to count as a plasmon. The lowest zero that is sharp, or has little loss, is the plasmon at 22.86 eV.", "For light polarised in the direction in which the crystal conducts best, the ε₂ of the transitions between bands is already over 1 at 0.3 eV, the lowest energy that is looked at, so no onset is given. A clear window, in which it stays under 1 just above the plasmon, is looked for only where the plasmon lies under 5 eV.", "At 633 nm, depending on the polarisation, the reflectance runs from 47 to 54%, a contrast of 7 points.", "The absorption of a small sphere of it in water has no strong, clear peak between 0.5 and 5 eV, but rises to 43 μm² per μm³ by 5 eV. The sphere's plasmon needs ε₁ near −3.5 and a small ε₂.", "From 1.14 eV to 1.63 eV, ε₁ is negative for one polarisation and positive for another, and that is the widest of several such stretches. But to count as hyperbolic it has to be larger in size than ε₂ in both, and no such range is 0.05 eV wide. Within that stretch it comes nearest at 1.28 eV, where ε is −0.97 + 29i at 38° from a and 10 + 24i along b.", "The remaining notes are on the crystal's structure and ground state.", "Another structure of this formula, one from Alexandria in space group C2/m too but with its atoms arranged differently, lies 29 meV per atom below the crystal."]}, "run_times": {"this_property": ["r²SCAN single point with independent-particle optics (7 atoms, 768 k-points, 48 empty bands): 35 min on 4 vCPUs (AMD EPYC)."]}}